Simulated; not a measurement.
{"formula": "MgRh6As4", "space_group": "P-6m2", "property": "surface energy and work function", "of": {"face": "(1 0 -1 0)", "terminations": ["half a plane of Mg, with 2 Rh at 1.22 Å beneath it as cut", "half a plane of Mg, with Rh at 0.44 Å beneath it as cut"]}, "method": {"name": "r²SCAN on a slab", "program": "dft", "known_error": "In our r²SCAN tests, work functions were 0.2 eV too low on average and up to 0.7 (37 faces of 16 crystals), and five elements' mean surface energies within 21% of measurement; compounds' are untested."}, "notes": ["The surface stress is rough: in our test on one face of a metal, it went from 0.8 to 1.9 N/m with the mesh and the thickness.", "The cut leaves half of one plane on each side, and a face that ends in a whole plane can have very different values.", "The cut breaks 15.1 Rh–Rh (2.89 Å), 11.4 Mg–As (2.97 Å), 11.4 Mg–Rh (3.04 Å) and 11.4 Rh–As (2.40 to 2.54 Å) bonds per nm², for the two new faces together.", "The slab's two sides differ, so its energy and stress are their means, and any pair of numbers is in the order of the terminations.", "The slab is bare and stoichiometric. A learned potential (PET-OMat) chose its cut and starting positions, from which r²SCAN relaxed it, with its middle held. A reconstruction may have been missed, and no other thickness was tried."], "structure": {"cell": {"a": 7.288, "c": 3.626}, "sites": [["Mg", "1a", 0, 0, 0], ["Rh", "3j", 0.5346, 0.4654, 0], ["Rh", "3k", 0.1937, 0.8063, 0.5], ["As", "1c", "1/3", "2/3", 0], ["As", "3k", 0.8134, 0.1866, 0.5]], "relaxed_in": "r²SCAN", "starting_structure": "a measured one from the Crystallography Open Database", "slab": {"atoms": 44, "thickness_A": 12.6, "surface_cell": {"a": 3.63, "b": 14.58, "gamma": 90.0}}}, "values": {"mean_surface_energy_J_per_m2": 1.41, "work_function_eV": [4.18, 4.1], "mean_tensile_surface_stress_averaged_over_directions_N_per_m": 1.4, "outer_atoms_move_out_from_slab_middle_A": [{"Mg": -0.29}, {"Mg": -0.51}]}, "ground_state": {"method": "r²SCAN", "program": "dft", "energy_above_hull_meV_per_atom": 24, "magnetic_order": "none"}, "notes_on_the_results": {"notes": ["Another cut of this face gives 1.39 J/m², as the mean of its two sides."]}, "run_times": {"this_property": ["The learned potential PET-OMat, first guess at the structure, which DFT may not use (11 atoms): 8 s on 4 vCPUs (AMD EPYC).", "The learned potential PET-OMat, screening and relaxations of candidate slabs, 4 runs (at most 112 atoms): from 98 s (1 face) to 5.0 min (10 faces) on 16 vCPUs (AMD EPYC), summing to 11 min.", "r²SCAN relaxation in a fixed cell, 6 runs (cell with vacuum): from 38 s (22 atoms, 50 k-points, 5 steps) to 9.7 min (88 atoms, 15 k-points, 9 steps) on 16 vCPUs (AMD EPYC), summing to 15 min.", "r²SCAN single point, 8 runs: from 37 s (22 atoms, 120 k-points, cell with vacuum) to 6.1 min (88 atoms, 35 k-points, cell with vacuum) on 16 vCPUs (AMD EPYC), summing to 14 min.", "r²SCAN single point, 3 runs (11 atoms): from 1.8 min (1,350 k-points) to 2.1 min (1,344 k-points) on 4 vCPUs (AMD EPYC), summing to 5.8 min.", "Together these used 11 vCPU-hours.", "These runs were for 6 cuts of its faces together."]}}